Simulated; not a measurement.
{"formula": "AgGaS2", "space_group": "I-42d", "property": "point defect", "of": {"defect": "S on Ga's site"}, "method": {"name": "HSE06 supercell at one k-point, with the atoms relaxed from where r²SCAN left them after a search in PBEsol, and corrected for its size, with r²SCAN's changes of energy in a larger supercell of 96 atoms", "program": "VASP 6.6.1, with our DFT code for the band gap and the permittivities, and pydefect 0.10.1 for the correction", "known_error": "This sort of defect wasn't checked systematically, but donors' levels deeper than 0.1 eV were 0.3 eV from measured ones on average, and anion vacancies' 0.5 eV; those tests had no larger supercell and no relaxation in the hybrid."}, "notes": ["Charges from +3 to −1 were calculated, in a supercell of 48 atoms whose images lie 10.5 Å apart. There, at one mean-value k-point, away from Γ, VASP relaxed 28 defect structures with PBEsol, and then, with r²SCAN, the best at each charge that the defect held. A relaxation stops, often at its first step in the second functional, once it is predicted to gain under 4 meV more in the first or 8 meV in the second, and that gain is counted. One that runs out of steps may have up to 50 meV left. The size correction (after Kumagai and Oba) uses a static permittivity of 9.0 to 9.1 by axis.", "Only the nearest neighbours are listed, so longer bonds may be left out.", "The remaining notes are on the crystal's structure and ground state.", "r²SCAN puts Cu's and Ag's filled d levels too high, so such a compound's gap is typically 0.6 to 1.1 eV too narrow, and can close."], "caution": "Some of these results are doubtful; see the notes after them.", "values": {"host_band_gap_eV": 2.28, "stable_charges": [2, 1, 0, -1], "transition_levels": [{"charges": "+2/+1", "above_valence_band_eV": 0.09, "below_conduction_band_eV": 2.18}, {"charges": "+1/0", "above_valence_band_eV": 0.69, "below_conduction_band_eV": 1.59}, {"charges": "0/-1", "above_valence_band_eV": 1.02, "below_conduction_band_eV": 1.25}], "capture_of_a_carrier": {"charge_before": 0, "captures": "electron", "zero_phonon_line_eV": 1.25, "relaxation_energy_eV": 0.37, "mean_phonon_energy_meV": 31, "huang_rhys_factor": 12.0, "classical_barrier_to_nonradiative_capture_eV": 0.53, "emission_peak_if_radiative_eV": 0.88, "emission_width_at_300_K_eV": 0.34}}, "structure": {"cell": {"a": 5.756, "c": 10.392}, "sites": [["Ag", "4a", 0, 0, 0], ["Ga", "4b", 0, 0, 0.5], ["S", "8d", 0.2893, 0.25, 0.125]], "relaxed_in": "r²SCAN", "starting_structure": "a calculated one from the Materials Project"}, "ground_state": {"method": "r²SCAN", "program": "our DFT code", "energy_above_hull_meV_per_atom": 0, "magnetic_order": "none"}, "notes_on_the_results": {"notes": ["VASP then relaxed the perfect cell and five of the defect's structures in HSE06, on the same lattice. The perfect cell's atoms moved by up to 0.01 Å, which gained 0.01 eV, and the defect's structures were given the same moves beforehand. The valence-band top is the perfect cell's highest level, moved by r²SCAN's step from its k-point to the true top. The gap of 2.28 eV is HSE06's by our DFT code on r²SCAN's structure, plus the 0.03 eV by which relaxing widened it at the cell's k-point.", "With r²SCAN, VASP also relaxed the states that are stable or nearly so in a larger supercell, of 96 atoms whose images lie 13.2 Å apart, and corrected them likewise. That changed their energies by +0.03 eV at +1, +0.08 eV at 0 and +0.13 eV at −1. HSE06 wasn't run in that cell, and its energies at those charges are given the same changes.", "As the Fermi level rises through the gap, the defect's charge goes from +2 to +1, then 0, then −1. (+2/+1) lies 0.09 eV above the valence-band top and 2.18 eV below the conduction-band bottom. (+1/0) lies 0.69 eV above the valence-band top and 1.59 eV below the conduction-band bottom. (0/−1) lies 1.02 eV above the valence-band top and 1.25 eV below the conduction-band bottom.", "Counting from the valence-band top, the study from r²SCAN's energies, in HSE06's gap of 2.25 eV on r²SCAN's structure, has (+1/0) at 0.57 eV; (0/−1) at 1.12 eV.", "At a charge of +2, with one unpaired electron and 54% of the atoms' spin on one S, it has 3 S at 2.06 to 2.09 Å, where Ga had 4 S at 2.28 Å (of which 1 S is now 2.88 Å away). At a charge of +1, it has 3 S at 2.08 to 2.12 Å, where Ga had 4 S at 2.28 Å (of which 1 S is now 2.85 Å away), and lies 0.4 Å off the site. At a charge of 0, with one unpaired electron and 66% of the atoms' spin on two S, it has 2 S at 2.07 to 2.11 Å, where Ga had 4 S at 2.28 Å (of which 2 S are now 2.63 to 3.26 Å away), and lies 1.2 Å off the site. At a charge of −1, it has 2 S at 2.06 to 2.13 Å, where Ga had 4 S at 2.28 Å (of which 2 S are now 2.70 to 3.20 Å away), and lies 1.1 Å off the site.", "The defect's own relaxation in HSE06 gained 0.37 eV at +2, 0.25 eV at +1, 0.03 eV at 0 and 0.07 eV at −1.", "At a charge of 0 the defect can capture an electron from the conduction-band bottom, which frees 1.25 eV. The atoms then move, by 4.5 amu^½ Å in mass-weighted distance, and give 0.37 eV to phonons, so the emission peaks at 0.88 eV. Of that relaxation, 0.10 eV is the correction for the cell's size, mostly for the ions' polarisation beyond it. The motion and its forces are only those within the cell. By the forces that set off that motion, the phonons' mean energy is 31 meV, and so the Huang–Rhys factor is 12. That makes the band 0.25 eV wide at half its height in the cold, and 0.34 eV at 300 K. The two states' parabolas cross 0.53 eV up, which is the classical barrier to capture without light. Any error in HSE06's gap passes into these energies. Stiff modes rule the phonons' mean energy, so the Huang–Rhys factor is a lower bound. In our one test, HSE06 put the emission of C in GaN 0.6 eV too low.", "That near the valence-band top, and at so high a charge, (+2/+1) may not lie in the gap at all, given the error of the correction for the cell's size.", "The remaining notes are on the crystal's structure and ground state.", "The crystal's relaxation began in space group Cc with 8 atoms in the primitive cell, and ended within 0.03 Å of the higher symmetry of space group I-42d."]}, "run_times": {"this_property": ["Our DFT code, r²SCAN single point, 2 runs (8 atoms): 5 s (60 k-points) and 11 s (245 k-points) on 4 vCPUs (AMD EPYC).", "Our DFT code, HSE06 single point with band energies (8 atoms, 60 k-points, bands at 5 k-points): 75 s on 16 vCPUs (AMD EPYC).", "Our DFT code, r²SCAN single point with band energies (8 atoms, 5×5×5 k-mesh, bands at 4 k-points): 12 s on 4 vCPUs (AMD EPYC).", "Our DFT code, r²SCAN DFPT Γ-point phonons, permittivity and Born charges with their ground state (8 atoms, 100 k-points, further k-points of its own for the field's response): 51 s on 16 vCPUs (AMD EPYC).", "pydefect, finite-size charge corrections, 40 runs: 2 to 5 s each on 4 vCPUs, summing to 1.8 min.", "Its runs, timed or not, include those on the perfect crystal, and the semilocal search for the defect's structures."]}}